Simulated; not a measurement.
{"material": "amorphous SiO₂/largely crystalline HfO₂ with an oxide layer of 75% Ca and 25% Na", "family": "dipole layers between amorphous silica and largely crystalline hafnia", "design": {"dopant": "Ca", "codopant": "Na", "share": 25}, "added_cations_1e14_per_cm2": {"Ca": 5.44, "Na": 1.81}, "method": "Learned potentials made this structure. NEP89 quenched the two films, and PET-MAD relaxed them, and then, with every mass set to 25 u, melted the middle of the stack at 5000 K, held it at 3200 K for 4.5 ps, cooled it to 1400 K in 9 ps and then to 100 K, and relaxed it. r²SCAN at 500 eV (PAW, Γ point, dipole correction) then relaxed it for up to 12 steps, towards 0.12 eV/Å. Atoms tagged 0 stayed where the potentials put them, and those tagged 2 moved as one body. The undoped stacks' and crystalline oxides' values were calculated beforehand in the DFT code, with the same PAW files. A threshold shift is the vacuum step of a blank, which is the same stack with a layer of HfO₂, less this stack's.", "check_against_measurements": "This method missed its check: for six elements, differences between mean shifts were 0.32 V off, where 0.25 was allowed and predicting no change gives 0.44. That supports a large change's direction, and not its size. The other quantities are unchecked. No measured shift was compared for Ca. No measured shift was compared for Na.", "limits": "There is no silicon channel, gate metal or fixed charge, and the layer was put at the interface by hand. The potentials have no explicit long-range electrostatics. PET-MAD's energies favour large dipoles more than r²SCAN's do, so it probably exaggerates differences between layers. The slab's free faces can set its gap. The melt's height is fixed by an assumed volume for each oxide, which the added thickness mostly repeats.", "note": "This is one small glass. Its step scatters from glass to glass by 0.6 to 1.2 V, depending on the layer, so only the mean of many is a prediction. A state's shares are as the DFT code divides it among the atoms, and another division would give other shares.", "zero_of_the_shifts": "The blank only adds HfO₂ to HfO₂, which should shift nothing, yet its vacuum step lies 0.26 ± 0.05 V from that of the stack with no layer, for an unknown cause. So the zero of these shifts is unsure by about that much, and those from the blank were mostly more negative than the measured ones.", "threshold_shift_of_all_cells_V": {"mean": -1.138, "standard_error": 0.086, "cells": 128, "mean_from_the_stack_with_no_layer": -0.874}, "r2SCAN": {"vacuum_step_hafnia_less_silica_eV": -0.231, "slab_gap_eV": 3.934, "highest_filled_state_shares": {"Si": 0.02, "O": 0.95, "Hf": 0.0, "Ca": 0.02, "Na": 0.01}, "lowest_empty_state_shares": {"Si": 0.26, "O": 0.68, "Hf": 0.01, "Ca": 0.04, "Na": 0.02}, "threshold_shift_V": -0.62, "largest_force_left_eV_per_angstrom": 0.09, "dopants": {"Ca": {"effective_coordination_number": 4.71, "oxygen_bond_angstrom": 2.318, "share_of_its_oxygens_on_Si": 0.33, "share_of_its_oxygens_on_Hf": 0.67}, "Na": {"effective_coordination_number": 3.87, "oxygen_bond_angstrom": 2.368, "share_of_its_oxygens_on_Si": 0.67, "share_of_its_oxygens_on_Hf": 0.33}}, "Si_O_Si_bridges": 45, "oxygens_on_one_Si": 6, "O_O_bonds": 0}, "structure_from_the_learned_potentials": {"cell_angstrom": [10.5, 10.5, 29.0], "elements": "Si O Si O O O O O O Si O O O O Si Si O Si O Si O O O O Si O Si Si O O Si O O Si Si Si O O O Si O Si O O O Si Si Si Si O O O O O O O O O O O Si Si O O Si O O Si O O O O O O O Hf Hf O O Hf O O O Hf O O Hf O Hf O O Hf O Hf O O Hf Hf O O Hf O O Hf O O O O Hf Hf Hf O O O O O Hf O Hf O O O O O O O O Hf Hf O O O Hf Hf Hf O O O O O O Hf Hf O Ca O Ca Na O O Ca Ca Ca Na Ca O O O O", "tags": "000101000011010100011110011110011111011001010010000110010001110111100011112121111121212121212111112212112121222211122122222112111221221212221222111111111111111", "positions_angstrom": [[9.522, 5.212, 6.652], [1.116, 10.161, 7.863], [8.882, 2.516, 6.646], [9.562, 9.324, 10.18], [2.77, 6.05, 5.82], [7.126, 0.532, 12.848], [8.828, 3.955, 5.868], [6.67, 3.954, 9.218], [2.35, 8.626, 5.938], [1.227, 9.735, 6.273], [1.399, 6.094, 12.782], [9.446, 5.309, 12.787], [7.623, 1.512, 6.378], [4.14, 8.283, 10.302], [9.323, 7.994, 6.592], [3.395, 4.417, 9.386], [2.025, 3.406, 5.557], [4.542, 7.228, 9.103], [2.175, 1.933, 7.608], [2.219, 5.781, 14.248], [8.528, 1.16, 10.737], [0.874, 1.769, 9.866], [2.74, 4.235, 14.211], [5.944, 7.46, 8.284], [6.15, 8.318, 6.904], [2.66, 1.934, 11.815], [10.401, 6.675, 12.47], [10.404, 8.03, 9.687], [2.875, 0.103, 9.534], [8.635, 5.38, 8.02], [1.447, 2.0, 6.151], [1.158, 5.991, 15.479], [6.268, 2.364, 11.165], [3.298, 0.544, 12.459], [9.395, 3.965, 11.938], [1.508, 2.748, 11.022], [1.71, 0.561, 5.43], [4.288, 3.116, 9.706], [4.759, 0.315, 11.736], [3.375, 7.465, 6.388], [9.518, 6.581, 5.81], [7.581, 1.767, 11.909], [7.717, 8.217, 6.484], [4.292, 5.754, 9.787], [3.365, 7.484, 8.014], [2.111, 4.739, 6.534], [2.74, 9.212, 10.381], [8.258, 4.146, 8.995], [6.875, 0.624, 7.545], [3.033, 4.495, 7.829], [9.944, 7.774, 8.098], [4.93, 9.735, 16.291], [0.311, 3.174, 12.006], [5.924, 9.937, 6.997], [8.842, 2.826, 8.243], [6.915, 9.597, 10.697], [4.935, 7.755, 5.933], [0.576, 4.932, 7.032], [10.242, 9.147, 5.904], [1.497, 8.343, 9.842], [8.262, 10.224, 10.001], [5.817, 2.672, 9.644], [5.98, 1.523, 8.537], [10.163, 6.877, 10.808], [6.09, 9.94, 12.096], [8.954, 4.226, 10.426], [9.944, 7.853, 13.398], [1.67, 0.915, 8.76], [10.326, 1.927, 6.274], [8.086, 10.448, 8.39], [2.122, 4.12, 10.349], [2.506, 9.682, 11.929], [5.946, 2.25, 14.777], [10.478, 9.332, 18.601], [1.439, 4.667, 23.565], [1.425, 10.485, 17.761], [8.444, 6.112, 22.035], [9.876, 3.995, 18.225], [8.154, 8.818, 19.255], [10.009, 7.575, 19.377], [8.326, 4.644, 15.719], [1.474, 1.104, 19.832], [6.687, 2.276, 21.559], [10.403, 2.496, 19.429], [1.432, 2.223, 23.503], [4.899, 3.554, 19.569], [3.188, 3.519, 23.142], [1.4, 6.757, 19.745], [6.689, 3.526, 23.146], [3.252, 3.765, 17.647], [4.942, 9.918, 23.562], [3.133, 2.55, 19.328], [10.186, 7.519, 21.544], [3.344, 7.544, 19.41], [8.475, 1.416, 19.835], [2.85, 9.269, 18.574], [8.656, 10.419, 18.079], [4.705, 10.293, 18.115], [6.692, 10.246, 21.749], [8.445, 9.924, 23.56], [6.545, 2.242, 19.429], [3.192, 4.99, 21.75], [10.259, 1.272, 17.769], [6.706, 7.439, 19.443], [10.188, 10.245, 21.738], [5.265, 4.562, 16.1], [3.187, 2.269, 21.554], [6.644, 6.348, 17.796], [4.942, 0.86, 22.04], [10.192, 8.773, 23.128], [1.44, 0.857, 22.027], [10.18, 2.273, 21.548], [3.183, 1.192, 17.662], [1.52, 3.678, 19.639], [8.44, 6.246, 19.903], [8.44, 2.231, 23.511], [4.942, 6.108, 22.038], [8.342, 2.95, 12.713], [3.193, 8.771, 23.132], [6.702, 7.524, 21.553], [3.195, 7.517, 21.549], [3.194, 10.242, 21.741], [4.936, 4.67, 23.57], [3.351, 0.68, 14.024], [5.179, 8.721, 19.273], [1.441, 7.476, 23.497], [6.649, 0.751, 17.985], [4.93, 4.956, 18.017], [8.385, 5.142, 17.619], [8.451, 7.48, 23.51], [6.691, 4.997, 21.756], [4.846, 1.055, 19.882], [8.44, 0.864, 22.033], [1.441, 6.104, 22.031], [6.603, 4.077, 14.784], [4.935, 2.226, 23.516], [7.026, 3.76, 18.27], [4.947, 7.477, 23.508], [8.441, 4.674, 23.567], [10.19, 4.991, 21.746], [4.984, 6.253, 19.948], [6.697, 8.774, 23.138], [10.187, 3.52, 23.138], [1.443, 9.918, 23.553], [4.977, 6.776, 12.737], [8.495, 9.759, 16.294], [6.662, 0.088, 15.196], [10.346, 4.242, 14.809], [9.798, 6.701, 17.604], [3.394, 6.909, 14.222], [3.738, 2.677, 15.615], [3.261, 9.042, 14.979], [10.179, 8.088, 15.595], [4.35, 3.408, 12.631], [1.449, 5.252, 17.74], [5.968, 4.917, 13.168], [1.37, 9.572, 16.072], [5.805, 8.796, 13.137], [3.488, 6.406, 17.843]]}, "structure_after_r2SCAN": {"cell_angstrom": [10.5, 10.5, 29.0], "elements": "Si O Si O O O O O O Si O O O O Si Si O Si O Si O O O O Si O Si Si O O Si O O Si Si Si O O O Si O Si O O O Si Si Si Si O O O O O O O O O O O Si Si O O Si O O Si O O O O O O O Hf Hf O O Hf O O O Hf O O Hf O Hf O O Hf O Hf O O Hf Hf O O Hf O O Hf O O O O Hf Hf Hf O O O O O Hf O Hf O O O O O O O O Hf Hf O O O Hf Hf Hf O O O O O O Hf Hf O Ca O Ca Na O O Ca Ca Ca Na Ca O O O O", "tags": "000101000011010100011110011110011111011001010010000110010001110111100011112121111121212121212111112212112121222211122122222112111221221212221222111111111111111", "positions_angstrom": [[9.522, 5.212, 6.652], [1.116, 10.161, 7.863], [8.882, 2.516, 6.646], [9.598, 9.36, 10.167], [2.77, 6.05, 5.82], [7.145, 0.533, 12.81], [8.828, 3.955, 5.868], [6.67, 3.954, 9.218], [2.35, 8.626, 5.938], [1.227, 9.735, 6.273], [1.412, 6.152, 12.59], [9.475, 5.33, 12.746], [7.623, 1.512, 6.378], [4.142, 8.29, 10.291], [9.323, 7.994, 6.592], [3.39, 4.416, 9.386], [2.025, 3.406, 5.557], [4.542, 7.228, 9.103], [2.175, 1.933, 7.608], [2.216, 5.818, 14.052], [8.542, 1.186, 10.728], [0.865, 1.768, 9.855], [2.733, 4.276, 13.98], [5.944, 7.46, 8.284], [6.15, 8.318, 6.904], [2.668, 1.941, 11.77], [10.395, 6.697, 12.368], [10.406, 8.048, 9.671], [2.881, 0.101, 9.518], [8.635, 5.38, 8.02], [1.447, 2.0, 6.151], [1.15, 6.032, 15.27], [6.281, 2.374, 11.158], [3.328, 0.569, 12.421], [9.404, 3.976, 11.926], [1.503, 2.753, 11.008], [1.71, 0.561, 5.43], [4.289, 3.121, 9.706], [4.773, 0.343, 11.665], [3.375, 7.465, 6.388], [9.518, 6.581, 5.81], [7.594, 1.788, 11.903], [7.717, 8.217, 6.484], [4.286, 5.754, 9.775], [3.365, 7.484, 8.014], [2.111, 4.739, 6.534], [2.742, 9.219, 10.381], [8.258, 4.146, 8.995], [6.875, 0.624, 7.545], [3.033, 4.495, 7.829], [9.944, 7.774, 8.098], [4.936, 9.732, 16.154], [0.31, 3.172, 11.994], [5.924, 9.937, 6.997], [8.842, 2.826, 8.243], [6.928, 9.615, 10.662], [4.935, 7.755, 5.933], [0.576, 4.932, 7.032], [10.242, 9.147, 5.904], [1.501, 8.345, 9.848], [8.288, 10.247, 9.999], [5.818, 2.672, 9.644], [5.98, 1.523, 8.537], [10.12, 6.853, 10.714], [6.097, 9.968, 12.052], [8.962, 4.225, 10.416], [9.939, 7.91, 13.242], [1.67, 0.915, 8.76], [10.326, 1.927, 6.274], [8.086, 10.448, 8.39], [2.104, 4.121, 10.322], [2.524, 9.703, 11.921], [5.937, 2.345, 14.578], [10.458, 9.476, 18.39], [1.405, 4.802, 23.317], [1.402, 10.616, 17.528], [8.411, 6.247, 21.787], [9.84, 4.122, 18.0], [8.125, 8.945, 19.012], [9.977, 7.714, 19.144], [8.309, 4.776, 15.53], [1.446, 1.238, 19.579], [6.654, 2.411, 21.311], [10.373, 2.626, 19.191], [1.399, 2.358, 23.254], [4.872, 3.683, 19.324], [3.154, 3.654, 22.893], [1.368, 6.892, 19.5], [6.655, 3.661, 22.898], [3.223, 3.907, 17.418], [4.908, 10.052, 23.314], [3.103, 2.683, 19.096], [10.152, 7.654, 21.296], [3.311, 7.672, 19.171], [8.449, 1.546, 19.582], [2.812, 9.402, 18.353], [8.642, 10.552, 17.868], [4.659, 10.411, 17.923], [6.658, 10.381, 21.5], [8.411, 10.059, 23.311], [6.516, 2.376, 19.182], [3.158, 5.125, 21.502], [10.241, 1.408, 17.516], [6.668, 7.575, 19.208], [10.155, 10.38, 21.49], [5.247, 4.676, 15.866], [3.153, 2.404, 21.306], [6.611, 6.501, 17.549], [4.909, 0.995, 21.791], [10.158, 8.908, 22.88], [1.406, 0.992, 21.779], [10.147, 2.408, 21.3], [3.161, 1.32, 17.417], [1.491, 3.807, 19.402], [8.403, 6.373, 19.646], [8.407, 2.366, 23.263], [4.909, 6.243, 21.79], [8.352, 2.971, 12.711], [3.16, 8.906, 22.884], [6.669, 7.659, 21.305], [3.162, 7.652, 21.301], [3.16, 10.377, 21.493], [4.902, 4.804, 23.322], [3.408, 0.717, 13.979], [5.138, 8.853, 19.075], [1.408, 7.611, 23.249], [6.619, 0.885, 17.726], [4.902, 5.098, 17.785], [8.355, 5.295, 17.422], [8.418, 7.615, 23.262], [6.658, 5.132, 21.508], [4.82, 1.193, 19.642], [8.406, 0.999, 21.785], [1.408, 6.238, 21.783], [6.613, 4.162, 14.6], [4.901, 2.361, 23.267], [7.0, 3.908, 18.054], [4.914, 7.612, 23.26], [8.408, 4.809, 23.318], [10.157, 5.126, 21.497], [4.952, 6.373, 19.693], [6.664, 8.909, 22.89], [10.154, 3.655, 22.889], [1.409, 10.052, 23.304], [4.999, 6.819, 12.619], [8.496, 9.872, 16.095], [6.615, 0.198, 15.12], [10.359, 4.244, 14.769], [9.791, 6.837, 17.375], [3.39, 6.942, 14.043], [3.733, 2.793, 15.441], [3.27, 9.035, 14.878], [10.146, 8.208, 15.421], [4.382, 3.446, 12.494], [1.421, 5.382, 17.541], [6.009, 4.963, 12.956], [1.35, 9.669, 15.86], [5.78, 8.835, 13.09], [3.464, 6.559, 17.589]]}, "run_times": ["melt and quench of 2 cells with the learned potential PET-MAD, 64 runs (159 atoms): 2,047 to 5,089 s each on 4 vCPUs (AMD EPYC, Intel Xeon).", "r²SCAN relaxation, 128 runs (159 atoms): 94 to 1,174 s each on 16 vCPUs (AMD EPYC, Intel Xeon).", "HSE06 single point, 4 runs (159 atoms): 416 to 817 s each on 16 vCPUs (AMD EPYC, Intel Xeon)."]}